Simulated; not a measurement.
{"formula": "Ba2PCl", "space_group": "R-3m", "property": "large polarons", "method": {"name": "r²SCAN+rVV10, by Fröhlich's model and Feynman's solution of it, from the band masses, the Born charges and the vibrations at Γ, with the response to a field in r²SCAN", "program": "dft", "known_error": "In our tests on six simple semiconductors and halides, the electrons' coupling lay within 20% of the value that follows from measurements in five (listed by Devreese, arXiv:cond-mat/0004497) and was half of it in CuCl (whose measured phonon we took from memory), and holes, edges of d or f bands and compounds of Pb, Bi or Po weren't tested."}, "notes": ["Masses are in electron masses, at the polar phonons' energy from each band edge, and α is the Fröhlich coupling. The model leaves out short-range forces, which can trap a carrier whatever its α.", "Here k is in the reciprocal vectors of the cell that is given.", "The remaining notes are on the crystal's structure and ground state.", "The gap in r²SCAN+rVV10 is typically 20 to 30% too narrow, by our tests."], "caution": "Some of these results are doubtful; see the notes after them.", "structure": {"cell": {"a": 4.644, "c": 22.351}, "sites": [["Ba", "6c", 0, 0, 0.2579], ["P", "3a", 0, 0, 0], ["Cl", "3b", 0, 0, 0.5]], "relaxed_in": "r²SCAN+rVV10", "starting_structure": "a measured one from the Crystallography Open Database"}, "values": {"electron_frohlich_coupling": 1.95, "electron_polaron_binding_meV": 56, "electron_polaron_mass_m_e": 0.71, "hole_frohlich_coupling": 4.48, "hole_polaron_binding_meV": 132, "hole_polaron_mass_m_e": null, "mean_longitudinal_polar_phonon_meV": 28}, "ground_state": {"method": "r²SCAN+rVV10", "program": "dft", "energy_above_hull_meV_per_atom": 0, "magnetic_order": "none"}, "notes_on_the_results": {"notes": ["ε∞ is 5.12 and ε₀ is 13.9, and 1/ε∞ − 1/ε₀, as a mean over directions, is 0.123. The longitudinal polar modes that screen most lie between 16 and 33 meV.", "Electrons, at the zone-boundary point k = (0, 0.5, 1): the conductivity mass is 0.47, and α uses ⟨√m⟩² = 0.51. Summed over the polar modes, α is 1.95, and with a mean phonon of 28 meV the length √(ħ/2mω) is 16.4 Å. The polaron is bound by 55.8 meV, and its mass is 0.71. By direction and band, the masses run from about 0.36 to 1.3 or more, so one mass stands for them only roughly.", "Holes, at the zone-boundary point k = (0, 0.5, 1): the conductivity mass is 2.1, and α uses ⟨√m⟩² = 2.6. Summed over the polar modes, α is 4.48, and with a mean phonon of 28 meV the length √(ħ/2mω) is 7.2 Å. The polaron is bound by 132 meV, and its mass is 12. With the band's anisotropy, the coupling adds to the polaron's mass, to first order, as α = 6.55 would in a round band. By direction and band, the masses run from about 0.69 to 22 or more, so one mass stands for them only roughly. The polaron's mass counts as no value, since at so strong a coupling it rises steeply with any error in α, and the carrier may trap itself. The conductivity mass and the polaron's mass are unsure, since they depend on how the band is interpolated and averaged between the calculated directions. Another valley at Γ, 0.08 eV further from the gap, is left out.", "Each band within 0.12 eV of an edge is calculated out to 0.4 Å⁻¹ from it, and interpolated smoothly between the calculated directions. The conductivity mass is from the carriers' mean squared speed in those bands, by Boltzmann's weights. Their kT is set to two fifths of the phonons' energy, so that a parabolic band's current would be carried at that energy.", "For the coupling and the range of masses, a band is taken as a parabola in each direction, which understates α and the polaron's mass where it flattens further out. Where it doesn't reach the phonons' energy, the parabola is fitted where it comes nearest to that, and is rough. In the coupling, a split-off band counts by its Boltzmann factor at 300 K, or is left out if it's over 0.04 eV away and flat in some direction. A polaron's mass is the conductivity mass times the factor that Feynman's whole solution gives for the ellipsoid that best fits its band.", "With so narrow a calculated gap, ε∞ and a light band's mass can be far off, and the polarons' values with them."]}, "run_times": {"this_property": ["r²SCAN+rVV10 finite-difference Γ-point phonons with their ground state (4 atoms, 196 k-points): 11 s on 16 vCPUs (AMD EPYC).", "r²SCAN DFPT permittivity and Born charges with their ground state (4 atoms, 196 k-points, further k-points of its own for the field's response): 16 s on 4 vCPUs (AMD EPYC).", "r²SCAN+rVV10 single point with band energies, 4 runs (4 atoms, 64 k-points): from 3 s (bands at 3 k-points) to 8 s (bands at 98 k-points) on 4 vCPUs (AMD EPYC), summing to 20 s.", "Together these used 5.3 vCPU-minutes."]}}